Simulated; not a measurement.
{"formula": "ZnV2O6", "space_group": "Pbcn", "property": "point defect", "of": {"defect": "interstitial O"}, "method": {"name": "r²SCAN supercell at one k-point, searched from several starting structures in PBEsol, corrected for its size, and set against HSE06's band edges", "program": "VASP 6.6.1, with our DFT code for the band edges and the permittivity, and pydefect 0.10.1 for the correction", "known_error": "This sort of defect wasn't checked systematically, but donors' levels deeper than 0.1 eV were 0.4 eV from measured ones on average, and anion vacancies' 0.6 eV; formation energies were 0.5 eV off for Schottky and Frenkel pairs, nearly all in halides, and a like calculation of neutral oxygen vacancies was 0.8 eV off."}, "notes": ["Charges from +4 to −2 were calculated, in a supercell of 144 atoms whose images lie 11.1 Å apart. There, at one mean-value k-point, away from Γ, VASP relaxed 23 defect structures with PBEsol, and then, with r²SCAN, the best at each charge that the defect held. A relaxation stops, often at its first step in the second functional, once it is predicted to gain under 4 meV more in the first or 8 meV in the second, and that gain is counted. One that runs out of steps may have up to 50 meV left. The size correction (after Kumagai and Oba) uses a static permittivity of 22 to 34 by axis.", "The remaining notes are on the crystal's structure and ground state.", "In our tests on thirteen oxides of pentavalent V, the gap in r²SCAN was from 13% narrower than the measured one to 30% wider, and more often wider."], "caution": "Some of these results are doubtful; see the notes after them.", "values": {"host_band_gap_eV": 3.51, "stable_charges": [4, 2, 1, 0], "further_charges_may_be_stable": true, "transition_levels": [{"charges": "+4/+2", "above_valence_band_eV": 0.59, "below_conduction_band_eV": 2.92}, {"charges": "+2/+1", "above_valence_band_eV": 1.06, "below_conduction_band_eV": 2.45}, {"charges": "+1/0", "above_valence_band_eV": 1.58, "below_conduction_band_eV": 1.93}], "formation_energy_with_fermi_level_at_valence_band_top_eV": {"+4": -0.36, "+3": 0.32, "+2": 0.81, "+1": 1.87, "0": 3.45}, "formation_energy_with_fermi_level_in_mid_gap_eV": 3.45, "growth_for_these_energies": {"favours_the_defect": "most", "chemical_potentials_from_elements_at_0_K_eV": {"O": -1.1}, "in_equilibrium_with": ["the phases into which the crystal would decompose, in its place", "O₂ gas at 1000 K and 1 bar"]}, "opposite_growth": {"chemical_potentials_from_elements_at_0_K_eV": {"O": -1.4}, "in_equilibrium_with": ["the phases into which the crystal would decompose, in its place", "solid V₂O₅ from our own calculations", "solid V₆O₁₃ from the Materials Project"], "adds_to_formation_energy_eV": 0.3}, "unpaired_electrons": {"+4": 0, "+2": 0, "+1": 1, "0": 0}, "capture_of_a_carrier": {"charge_before": 1, "captures": "electron", "zero_phonon_line_eV": 1.93, "relaxation_energy_eV": 0.96, "mean_phonon_energy_meV": 72, "huang_rhys_factor": 13.3, "classical_barrier_to_nonradiative_capture_eV": 0.25, "emission_peak_if_radiative_eV": 0.97, "emission_width_at_300_K_eV": 0.66}}, "structure": {"cell": {"a": 13.515, "b": 5.589, "c": 4.778}, "sites": [["Zn", "4c", 0, 0.188, 0.25], ["V", "8d", 0.1627, 0.3158, 0.7464], ["O", "8d", 0.0837, 0.1247, 0.5988], ["O", "8d", 0.0984, 0.3997, 0.0516], ["O", "8d", 0.2467, 0.3644, 0.4046]], "relaxed_in": "r²SCAN", "starting_structure": "a calculated one from the Materials Cloud three-dimensional crystals database, as copied in the data set Massive Atomic Diversity"}, "ground_state": {"method": "r²SCAN", "program": "our DFT code", "energy_above_hull_meV_per_atom": 11, "magnetic_order": "none"}, "notes_on_the_results": {"notes": ["Aligned by the mean electrostatic potential, HSE06's valence-band top lies 0.64 eV below r²SCAN's, and its conduction-band bottom 0.45 eV above r²SCAN's, whose gap is 2.41 eV with the supercell's settings. Unless it is said below, a deep level stays put while those edges move, so its depth changes by that edge's shift.", "The level (+4/+2) takes more than one electron at once, but there the charge +3 lies 0.10 eV higher, so near that a negative U isn't shown.", "At a charge of −2, it has 3 V at 1.91 to 2.07 Å and 3 O at 2.11 Å, and 2 O atoms have moved 0.7 Å away from it. At a charge of −1, with one unpaired electron and 64% of the atoms' spin on one V, it has 1 O at 1.42 Å. At a charge of 0, it has 1 O at 1.43 Å, and one O atom has moved 0.7 Å away from it. At a charge of +1, with one unpaired electron and 73% of the atoms' spin on two O, it has 1 O at 1.30 Å, and one O atom has moved 0.7 Å away from it. At a charge of +2, it has 2 O at 1.40 to 1.51 Å.", "These energies put the crystal 11 meV per atom above its competing phases of other formulas, which is within the functional's error, so it is taken as level with them, which narrows the chemical potentials' range or fixes them. From its element at 0 K, whatever else that would form, it costs 1.10 eV less.", "At a charge of +1 the defect can capture an electron from the conduction-band bottom, which frees 1.93 eV. The atoms then move, by 2.3 amu^½ Å in mass-weighted distance, and give 0.96 eV to phonons, so the emission peaks at 0.97 eV. Of that relaxation, 0.18 eV is the correction for the cell's size, mostly for the ions' polarisation beyond it. The motion and its forces are only those within the cell. By the forces that set off that motion, the phonons' mean energy is 72 meV, and so the Huang–Rhys factor is 13. That makes the band 0.62 eV wide at half its height in the cold, and 0.66 eV at 300 K. The two states' parabolas cross 0.25 eV up, which is the classical barrier to capture without light. Any error in HSE06's gap passes into these energies. Stiff modes rule the phonons' mean energy, so the Huang–Rhys factor is a lower bound. The electron is taken from its band's edge, though by this method it first traps itself in this crystal, by 0.35 eV, which would lower the zero-phonon line by as much. In our tests in GaN, this method's emission peaks were 0.15 to 0.9 eV too low.", "At a charge of −1, but for the move of the conduction-band bottom to HSE06's, electrons are bound hardly more deeply than in the perfect crystal, if at all, and may lie on the host. So that charge isn't counted. Whether a charge more negative than 0 is stable isn't known, since that turns on an energy that this method can't give.", "These numbers aren't settled, and are only for information. With the Fermi level at the valence-band top, the formation energy came out at 6.12 eV at a charge of −1 and 8.97 eV at −2. Counted from the valence-band top, the runs put the level (0/−1) at 2.68 eV and the level (−1/−2) at 2.85 eV.", "O₂ is taken as no richer than at 1000 K and 1 bar, and all else is at 0 K. With the Fermi level less than 0.09 eV above the valence-band top its energy is below zero, so it would form until it had pushed the Fermi level back.", "The level (+4/+2) lies inside r²SCAN's own valence band, and would leave the gap if it moved with that edge to HSE06's. Its structure at a charge of +4 isn't described here, and may differ by bonds that are broken or made. Each charge's spin was chosen at a k-point that splits degenerate levels, and in PBEsol unless another came close there, so a higher one may be the true one. Only its likeliest places were calculated, so a lower one may have been missed. Only the nearest neighbours are listed, so longer bonds may be left out. In such a compound of V, HSE06's gap may be too wide as well as too narrow, and the levels' depths err with it. The edges' error also passes into the formation energies of charged states, and of those with a shallow or localised carrier.", "The remaining notes are on the crystal's structure and ground state.", "Another structure of this formula, one from the Materials Project in space group C2/m, lies 6 meV per atom below the crystal."]}, "run_times": {"this_property": ["Our DFT code, r²SCAN single point (36 atoms, 24 k-points): 17 s on 4 vCPUs (AMD EPYC).", "Our DFT code, HSE06 single point with band energies (36 atoms, 24 k-points, bands at 6 k-points): 4.4 min on 16 vCPUs (AMD EPYC).", "Our DFT code, r²SCAN single point with band energies (36 atoms, 64 k-points, bands at 4 k-points): 8 s on 16 vCPUs (AMD EPYC).", "Our DFT code, r²SCAN DFPT Γ-point phonons, permittivity and Born charges with their ground state (36 atoms, 40 k-points, further k-points of its own for the field's response): 1.8 min on 16 vCPUs (AMD EPYC).", "pydefect, finite-size charge corrections, 34 runs: 2 to 7 s each on 4 vCPUs, summing to 1.8 min.", "Its runs, timed or not, include those on the perfect crystal, and any on an element, but not those behind its hull of competing phases."]}}